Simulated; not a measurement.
{"formula": "Mg2MoRh3", "space_group": "P4/mmm", "property": "plasma frequency and Fermi velocity", "method": {"name": "r²SCAN", "program": "The DFT code and BoltzTraP2 26.3.1", "known_error": "In our tests on 28 metals, its plasma frequencies missed the measured ones by 13% in the median and were mostly too high, most of all in the magnets Fe and FeSn, at 1.7 and 2.6 times the measured."}, "notes": ["BoltzTraP2 interpolated the bands from 540 irreducible k-points. The sums over the Fermi surface are at 300 K, without spin–orbit coupling. The plasma frequency is Drude's, unscreened. All electrons are taken to have one mean free path λ, which isn't calculated. Correlations that make electrons heavier are left out."], "values": {"plasma_frequency_eV": 5.85, "rms_fermi_velocity_1e5_m_per_s": 5.38, "resistivity_times_mean_free_path_1e-16_ohm_m2": 8.26, "lowest_plasma_frequency_eV": 5.4, "highest_plasma_frequency_eV": 6.06, "resistivity_times_mean_free_path_along_best_axis_1e-16_ohm_m2": 7.74, "resistivity_times_mean_free_path_along_worst_axis_1e-16_ohm_m2": 9.55}, "structure": {"cell": {"a": 2.934, "c": 10.194}, "sites": [["Mg", "2g", 0, 0, 0.3393], ["Mo", "1a", 0, 0, 0], ["Rh", "1d", 0.5, 0.5, 0.5], ["Rh", "2h", 0.5, 0.5, 0.168]], "relaxed_in": "r²SCAN", "starting_structure": "a calculated one from the Alexandria database"}, "ground_state": {"method": "r²SCAN", "program": "dft", "energy_above_hull_meV_per_atom": 69, "magnetic_order": "none"}, "notes_on_the_results": {"notes": ["The plasma frequency is 6.06 eV in the ab plane and 5.40 along c, with a root mean square of 5.85. On their own k-mesh, these sums have 0.66 states per eV and atom at the Fermi level.", "The resistivity times λ is 7.74 × 10⁻¹⁶ Ω m² in the ab plane and 9.55 along c, with a harmonic mean of 8.26."]}, "run_times": {"this_property": ["r²SCAN single point with band energies, 4 runs (6 atoms, 484 k-points): from 11 s (bands at 90 k-points) to 21 s (bands at 320 k-points) on 4 vCPUs (AMD EPYC), summing to 60 s.", "r²SCAN single point with band energies (6 atoms, 484 k-points, bands at 540 k-points): 8 s on 16 vCPUs (AMD EPYC).", "BoltzTraP2, band interpolation and Boltzmann transport, 3 runs (6 atoms, 8 bands): from 8 s (225 irreducible k-points) to 13 s (90 irreducible k-points) on 4 vCPUs (AMD EPYC), summing to 33 s.", "Together these used 8.3 vCPU-minutes."]}}